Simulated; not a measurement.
{"formula": "CaCu3Cr2Sb2O12", "space_group": "Pn-3", "property": "a calculation that gave no result", "of": {"calculation": "magnetocrystalline anisotropy", "settings": {"functional": "r2SCAN", "self-consistent": false}}, "method": {"name": "magnetocrystalline anisotropy, for the crystal as relaxed in r²SCAN+U (U = 3 eV on Cu and 1 eV on Cr)", "program": "dft"}, "notes": ["The remaining notes are on the crystal's structure and ground state.", "In our tests on ten oxides and oxychlorides of divalent Cu, the gap in r²SCAN with a U missed measured ones by 0.4 eV on average, and was from 1.0 too narrow to 0.4 too wide.", "r²SCAN+U can choose the wrong magnetic order, or give one to a crystal that really has none."], "structure": {"origin_choice": 2, "cell": {"a": 7.462}, "sites": [["Ca", "2a", 0.25, 0.25, 0.25], ["Cu", "6d", 0.25, 0.75, 0.75], ["Cr", "4b", 0, 0, 0], ["Sb", "4c", 0.5, 0.5, 0.5], ["O", "24h", 0.054, 0.5731, 0.7504]], "relaxed_in": "r²SCAN+U (U = 3 eV on Cu and 1 eV on Cr)", "starting_structure": "a calculated one from the Open Quantum Materials Database"}, "ground_state": {"method": "r²SCAN+U", "program": "dft", "energy_above_hull_meV_per_atom": 0, "magnetic_order": "ferrimagnetic"}, "notes_on_the_results": {"notes": ["The anisotropy is not settled, since the spins' response to spin–orbit coupling comes out unstable. An unstable response may be the method's fault, or the calculated collinear order may be no minimum."]}, "run_times": {"this_calculation": ["r²SCAN single point with force-theorem magnetic anisotropy, stopped by an error, 3 runs (40 atoms, 3×3×3 k-mesh, spin-polarised): 34 to 61 s each on 16 vCPUs (AMD EPYC), summing to 2.3 min."]}}